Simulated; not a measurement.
{"formula": "Na3Sr3SbAs2", "space_group": "P-62m", "property": "spin–orbit splittings at the band edges", "method": {"name": "r²SCAN with spin–orbit coupling", "program": "dft", "known_error": "In our tests on 11 semiconductors with no atom heavier than tellurium, r²SCAN's split-off energies were typically 5% under the measured ones (in Carrier and Wei, arXiv:cond-mat/0403409), while its gaps are usually too narrow, and its spin splittings have had only one test against measurement (Sakano et al., arXiv:1205.3005)."}, "notes": ["The bands, and so the gap, were made self-consistent with spin–orbit coupling, with no atom moved.", "The remaining notes are on the crystal's structure and ground state.", "The gap in r²SCAN+rVV10 is typically 20 to 30% too narrow, by our tests."], "caution": "Some of these results are doubtful; see the notes after them.", "structure": {"cell": {"a": 7.908, "c": 4.672}, "sites": [["Na", "3f", 0.2503, 0, 0], ["Sr", "3g", 0.5712, 0, 0.5], ["Sb", "1b", 0, 0, 0.5], ["As", "2c", "1/3", "2/3", 0]], "relaxed_in": "r²SCAN+rVV10", "starting_structure": "a calculated one from the Open Quantum Materials Database"}, "values": {"r²SCAN_gap_without_the_coupling_eV": 1.34, "r²SCAN_gap_with_the_coupling_eV": 1.28, "valence_top_at": "Γ", "conduction_bottom_at": "Γ", "valence_spin_splitting_meV": 0, "valence_spin_splitting_coefficient_α_eV_Å": "under 0.05", "conduction_spin_splitting_meV": 0, "conduction_spin_splitting_coefficient_α_eV_Å": "under 0.05"}, "ground_state": {"method": "r²SCAN+rVV10", "program": "dft", "energy_above_hull_meV_per_atom": 10, "magnetic_order": "none"}, "notes_on_the_results": {"notes": ["Without the coupling, the valence edge at Γ has three levels within 233 meV. With it, the second pair of levels there lies 199 meV lower than the first, and the third 442 meV lower. The closest fit to one threefold level has a split-off energy of 296 meV. That doesn't count as a value, since without the coupling another level lies only 153 meV beyond them, and may be among those pairs.", "Without the coupling, the conduction edge isn't a threefold level that lies clear of the other bands, so it gets no split-off energy.", "Spins at the valence edge: the band's two branches lie within 1 meV of each other. Near Γ they have no splitting that is linear in k, or one with a coefficient under 0.05 eV Å.", "Spins at the conduction edge: the band's two branches lie within 1 meV of each other. Near Γ they have no splitting that is linear in k, or one with a coefficient under 0.05 eV Å."]}, "run_times": {"this_property": ["r²SCAN single point, 2 runs (9 atoms): 12 s (45 k-points) and 25 s (200 k-points) on 4 vCPUs (Intel Xeon).", "r²SCAN single point with band energies, 2 runs (9 atoms, 45 k-points): 12 s (bands at 3 k-points) and 34 s (bands at 52 k-points) on 4 vCPUs (Intel Xeon).", "r²SCAN+SOC single point with band energies (9 atoms, 45 k-points, with a search for the band edges over many further k-points): 29 s on 16 vCPUs (Intel Xeon).", "Together these used 13 vCPU-minutes."]}}